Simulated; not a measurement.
{"formula": "RuAu2Zn5", "space_group": "I4/mmm", "property": "plasma frequency and Fermi velocity", "method": {"name": "r²SCAN", "program": "The DFT code and BoltzTraP2 26.3.1", "known_error": "In our tests on 28 metals, its plasma frequencies missed the measured ones by 13% in the median and were mostly too high, most of all in the magnets Fe and FeSn, at 1.7 and 2.6 times the measured."}, "notes": ["BoltzTraP2 interpolated the bands from 161 irreducible k-points. The sums over the Fermi surface are at 300 K, without spin–orbit coupling. The plasma frequency is Drude's, unscreened. All electrons are taken to have one mean free path λ, which isn't calculated. Correlations that make electrons heavier are left out."], "structure": {"cell": {"a": 3.973, "c": 14.826}, "sites": [["Ru", "2a", 0, 0, 0], ["Au", "4e", 0, 0, 0.236], ["Zn", "2b", 0, 0, 0.5], ["Zn", "8g", 0, 0.5, 0.1171]], "relaxed_in": "r²SCAN", "starting_structure": "a calculated one from the Alexandria database"}, "values": {"plasma_frequency_eV": 5.02, "rms_fermi_velocity_1e5_m_per_s": 6.8, "resistivity_times_mean_free_path_1e-16_ohm_m2": 14.7, "lowest_plasma_frequency_eV": 3.52, "highest_plasma_frequency_eV": 5.63, "resistivity_times_mean_free_path_along_best_axis_1e-16_ohm_m2": 11.7, "resistivity_times_mean_free_path_along_worst_axis_1e-16_ohm_m2": 30.2}, "ground_state": {"method": "r²SCAN", "program": "dft", "energy_above_hull_meV_per_atom": 29, "magnetic_order": "none"}, "notes_on_the_results": {"notes": ["The plasma frequency is 5.63 eV in the ab plane and 3.52 along c, with a root mean square of 5.02. On their own k-mesh, these sums have 0.31 states per eV and atom at the Fermi level.", "The resistivity times λ is 11.7 × 10⁻¹⁶ Ω m² in the ab plane and 30.2 along c, with a harmonic mean of 14.7."]}, "run_times": {"this_property": ["r²SCAN single point with band energies, 2 runs (8 atoms, 400 k-points): 13 s (bands at 87 k-points) and 19 s (bands at 161 k-points) on 4 vCPUs (AMD EPYC).", "r²SCAN single point with band energies (8 atoms, 400 k-points, bands at 320 k-points): 13 s on 16 vCPUs (AMD EPYC).", "BoltzTraP2, band interpolation and Boltzmann transport, 2 runs (8 atoms, 5 bands): 10 s (87 irreducible k-points) and 12 s (161 irreducible k-points) on 4 vCPUs (AMD EPYC).", "Together these used 7.1 vCPU-minutes."]}}